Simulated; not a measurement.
{"formula": "AgIBr2", "space_group": "C2/m", "property": "relaxed structure and formation energy", "method": {"name": "r²SCAN+rVV10", "program": "dft"}, "notes": ["A learned potential took the relaxation's first steps, and DFT finished it. No distortion of lower symmetry was looked for, except any that an order of spins or orbitals brings, so the crystal may be unstable against one.", "The values with spin–orbit coupling rest on a further run, with no atom moved. All the others leave it out.", "The hull is built from a list of measured and predicted phases of these elements, in the same method. Most of those were relaxed by a learned potential and then loosely by DFT, which in a few left the potential's cell as it was.", "In our tests the cohesive energies of 22 transition metals missed by 0.4 eV per atom on average, and a compound carries its elements' errors in proportion.", "The formation energy is relative to fcc Ag, solid I₂ and solid Br₂.", "Our list of phases has no other structure of this formula, so none was compared."], "caution": "Some of these results are doubtful; see the notes after them.", "values": {"formation_energy_eV_per_atom": -0.239, "energy_above_hull_meV_per_atom": 21, "cohesive_energy_eV_per_atom": 2.14, "band_gap_eV": 0.6, "gap_is_direct": false, "least_direct_gap_eV": 0.7, "density_g_per_cm3": 5.41, "volume_Å3_per_atom": 30.3, "magnetic_order": "none", "formation_energy_with_spin_orbit_eV_per_atom": -0.242, "band_gap_with_spin_orbit_eV": 0.58, "least_direct_gap_with_spin_orbit_eV": 0.68, "dimensions_of_bonding": 3, "is_polar": false, "nearest_neighbours_Å": {"I–Br": 2.74, "Ag–Br": 2.83}, "neighbours": {"Ag": "6 Br (4 at 2.83 and 2 at 2.86 Å) [AgBr₆ octahedron, angles 84 to 96°]", "I": "2 Br at 2.74 Å (180° apart)", "Br": "1 I at 2.74 Å and 3 Ag (2 at 2.83 and 1 at 2.86 Å)"}, "lowest_mixture_of_other_formulas": [{"formula": "Ag5Br6", "space_group": "C2/m", "share_of_atoms": 0.55, "formation_energy_eV_per_atom": -0.418, "structure_is_from": "Alexandria"}, {"formula": "IBr", "space_group": "Cmcm", "share_of_atoms": 0.35, "formation_energy_eV_per_atom": -0.07, "structure_is_from": "the Materials Project"}, {"formula": "I3Br", "space_group": "Pmmn", "share_of_atoms": 0.1, "formation_energy_eV_per_atom": -0.052, "structure_is_by_analogy": true}], "energy_above_that_mixture_meV_per_atom": 21}, "structure": {"cell": {"a": 7.364, "b": 4.147, "c": 7.941, "beta": 91.53}, "sites": [["Ag", "2a", 0, 0, 0], ["I", "2d", 0, 0.5, 0.5], ["Br", "4i", 0.3371, 0, 0.1863]], "relaxed_in": "r²SCAN+rVV10", "before_relaxation": {"source": "a calculated one from the Alexandria database", "space_group": "C2/m", "cell": {"a": 7.767, "b": 4.307, "c": 8.222, "beta": 97.22}, "sites": [["Ag", "2a", 0, 0, 0], ["I", "2d", 0, 0.5, 0.5], ["Br", "4i", 0.3596, 0, 0.1759]]}}, "notes_on_the_results": {"notes": ["With a gap as narrow as this crystal's, r²SCAN+rVV10 can put the wrong valley lowest, as it does in Ge.", "Through its 6 Br, Ag shares edges with 6 Ag. That count leaves out I.", "No lower state came from starting with parallel or opposed spins.", "The band gap is indirect, from the zone-boundary point k = (1, 0, −0.5) to the zone-boundary point k = (1, 0, 0). The least direct gap lies at a point near k = (0.07, 0, 0.47). Here k is in the reciprocal axes of the conventional cell.", "At its size, the gap in r²SCAN+rVV10 is typically 20 to 40% too narrow, by our tests, and can be under half the real one."], "on_the_method": {"known_error": "On compounds with a large volume per atom in our tests, it missed measured formation enthalpies by 0.06 eV per atom and volumes by 1.7% on average. Its competing phases and elements may have used any of our builds. Put on one zero, their energies agreed within 0.13 meV per atom in nine of ten, but about one magnetic run in fifty ended in another state."}}, "run_times": {"relaxation_and_ground_state": ["The learned potential PET-MAD, first guess at the structure, which DFT may not use (4 atoms): 11 s on 4 vCPUs (AMD EPYC).", "r²SCAN+rVV10 single point, 6 runs (4 atoms): from 4 s (96 k-points) to 17 s (324 k-points) on 4 vCPUs, summing to 56 s.", "r²SCAN+rVV10 single point (8 atoms, 54 k-points, spin-polarised, light settings): 8 s on 16 vCPUs (Intel Xeon).", "r²SCAN+rVV10 relaxation (4 atoms, 147 k-points, 6 steps): 10 s on 4 vCPUs (AMD EPYC).", "r²SCAN+rVV10 single point with band energies, 3 runs (4 atoms, 180 k-points): from 6 s (bands at 10 k-points) to 13 s (bands at 16 k-points) on 4 vCPUs, summing to 30 s.", "r²SCAN+rVV10+SOC single point with band energies (4 atoms, 96 k-points, bands at 11 k-points): 8 s on 4 vCPUs (Intel Xeon).", "Together these used 9.8 vCPU-minutes."]}}